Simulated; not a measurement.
{"formula": "Ti4P3", "space_group": "I-43d", "property": "surface energy and work function", "of": {"face": "(1 0 0)", "terminations": ["half a plane of Ti, with P at 0.42 Å beneath it as cut", "half a plane of Ti, with 2 P at 0.51 Å beneath it as cut"]}, "method": {"name": "r²SCAN on a slab", "program": "dft", "known_error": "In our r²SCAN tests, work functions were 0.2 eV too low on average and up to 0.7 (37 faces of 16 crystals), and five elements' mean surface energies within 21% of measurement; compounds' are untested."}, "notes": ["The surface stress is rough: in our test on one face of a metal, it went from 0.8 to 1.9 N/m with the mesh and the thickness.", "The cut leaves half of one plane on each side, and a face that ends in a whole plane can have very different values.", "The cut breaks 29.1 Ti–P (2.45 to 2.69 Å) and 16.4 Ti–Ti (2.87 to 3.21 Å) bonds per nm², for the two new faces together.", "The slab's two sides differ, so its energy and stress are their means, and any pair of numbers is in the order of the terminations.", "The slab is bare and stoichiometric. A learned potential (PET-OMat) chose its cut and starting positions, from which r²SCAN relaxed it, with its middle held. A reconstruction may have been missed, and no other thickness was tried."], "caution": "Some of these results are doubtful; see the notes after them.", "structure": {"cell": {"a": 7.412}, "sites": [["Ti", "16c", 0.0686, 0.0686, 0.0686], ["P", "12a", 0.375, 0, 0.25]], "relaxed_in": "r²SCAN", "starting_structure": "a measured one from the Crystallography Open Database", "slab": {"atoms": 84, "thickness_A": 11.1, "surface_cell": {"a": 7.41, "b": 14.82, "gamma": 90.0}}}, "values": {"mean_surface_energy_J_per_m2": 1.55, "work_function_eV": [3.62, 4.17], "mean_tensile_surface_stress_averaged_over_directions_N_per_m": 1.1, "outer_atoms_move_out_from_slab_middle_A": [{"Ti": -0.34}, {"Ti": -0.75}]}, "ground_state": {"method": "r²SCAN", "program": "dft", "energy_above_hull_meV_per_atom": 39, "magnetic_order": "none"}, "notes_on_the_results": {"notes": ["Relaxing forms new Ti–P bonds of 2.49 Å in place of severed ones.", "It moves Ti atoms by up to 1.6 Å, so the values are of a face that has rearranged, and may no longer end as it was cut.", "Another cut of this face gives 1.62 J/m², as the mean of its two sides.", "Another cut of this face gives 1.57 J/m²."]}, "run_times": {"this_property": ["The learned potential PET-OMat, first guess at the structure, which DFT may not use (14 atoms): 7 s on 4 vCPUs (Intel Xeon).", "The learned potential PET-OMat, screening and relaxations of candidate slabs, 3 runs (at most 112 atoms): from 46 s (1 face) to 1.8 min (8 faces) on 16 vCPUs, summing to 3.7 min.", "r²SCAN relaxation in a fixed cell, 8 runs (cell with vacuum): from 53 s (42 atoms, 25 k-points, 5 steps) to 4.3 min (84 atoms, 15 k-points, 5 steps) on 16 vCPUs (AMD EPYC), summing to 17 min.", "r²SCAN single point, 10 runs: from 72 s (42 atoms, 64 k-points, cell with vacuum) to 3.5 min (70 atoms, 40 k-points, cell with vacuum) on 16 vCPUs (AMD EPYC), summing to 23 min.", "r²SCAN single point, 3 runs (14 atoms): from 2.7 min (1,053 k-points) to 5.5 min (1,120 k-points) on 4 vCPUs (AMD EPYC), summing to 11 min.", "Together these used 12 vCPU-hours.", "These runs were for 8 cuts of its faces together."]}}